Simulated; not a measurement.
{"formula": "BaCu2As2", "space_group": "I4/mmm", "property": "Raman spectrum", "method": {"name": "harmonic modes at Γ, from force constants by perturbation theory in r²SCAN", "program": "The DFT code, with our own scripts for the modes and their symmetries", "known_error": "In our tests on 8 metals, half of 23 measured Raman lines were met within 2.1%, but three were 13 to 15% off; none of those crystals had an imaginary mode at Γ."}, "notes": ["Only a few kinds of bond are examined in naming a mode's motion, so it may also stretch others.", "The lines' areas aren't calculated.", "A negative frequency is an imaginary one.", "The k-points can move a metal's low modes far: in our tests a denser mesh raised one by half in one metal, and made a large imaginary one real in another."], "caution": "Some of these results are doubtful; see the notes after them.", "structure": {"cell": {"a": 4.187, "c": 11.873}, "sites": [["Ba", "2a", 0, 0, 0], ["Cu", "4d", 0, 0.5, 0.25], ["As", "4e", 0, 0, 0.3571]], "relaxed_in": "r²SCAN", "starting_structure": "a calculated one from the Materials Project"}, "values": {"lines_allowed_by_symmetry": 4, "strongest_line_cm-1": null, "strongest_line_percent_of_area": null, "strongest_line_efficiency_1e-9_per_cm_per_sr": null, "total_efficiency_1e-9_per_cm_per_sr": null, "lines": [{"frequency_cm-1": -36, "symmetry": "Eg", "kinetic_energy_and_motion": "Cu 51%, As 49%"}, {"frequency_cm-1": 129, "symmetry": "B1g", "kinetic_energy_and_motion": "Cu 100%"}, {"frequency_cm-1": 171, "symmetry": "A1g", "kinetic_energy_and_motion": "As 100%"}, {"frequency_cm-1": 188, "symmetry": "Eg", "kinetic_energy_and_motion": "As 51%, Cu 49%; stretches Cu–As"}], "optical_modes_by_where_symmetry_allows_them": {"Raman": "A1g + B1g + 2Eg", "infrared": "2A2u + 2Eu"}}, "ground_state": {"method": "r²SCAN", "program": "dft", "energy_above_hull_meV_per_atom": 8, "magnetic_order": "none"}, "notes_on_the_results": {"notes": ["In frozen waves, with the same functional and other k-points, the mode nearest to the one at 36i cm⁻¹ lies at 26, so that frequency is doubtful.", "In r²SCAN the crystal has no gap, so any laser would be in resonance.", "An imaginary frequency means that in r²SCAN the crystal would distort along that vibration. Moving the atoms along the vibration at 36i cm⁻¹ would lower the space group to C2/m, or further, depending on how its components are combined.", "A separate calculation of its harmonic spectrum, by frozen waves, found no imaginary mode at its own wavevectors.", "The remaining notes are on the crystal's structure and ground state.", "Learned potentials relaxed some other structures of this formula and put them higher, and DFT didn't calculate them, so one may still be lower."]}, "run_times": {"this_property": ["r²SCAN DFPT Γ-point phonons with their ground state (5 atoms, 864 k-points): 2.7 min on 16 vCPUs (AMD EPYC)."]}}